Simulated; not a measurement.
{"formula": "CaMnB2O5", "space_group": "P2_1/c", "property": "orbital make-up of the electronic states", "method": {"name": "r²SCAN+U (U = 1.7 eV on Mn), with Löwdin's projections of the states", "program": "our DFT code", "known_error": "In our tests on eleven compounds of Cr to Ni, VASP's U, which acts on other orbitals than our DFT code's, gave the d states 1 to 9 points more of the valence edge, in one made the lowest empty state another band's, and moved the d states' centre up by up to 0.4 eV and the anion's p down by up to 0.6 in the five where those were compared, while another choice of orbitals often changes a share by 10 to 60% of itself."}, "notes": ["Our DFT code projects the states on free atoms' orbitals, made orthogonal by Löwdin's method, and our own script averages over energy, so counts and shares are approximate.", "A shell's centre is the mean energy of the middle 80% of its filled states, over all its element's atoms, and its marks are the means around their 10% and 90% points. Its count includes its share of the bonds, so a formally empty shell has one too.", "What a shell has below the lowest energy that is counted, as in the 2s bands of N, O and F, is left out, so its count can be short.", "Energies are from the valence-band top, and states are counted down to −12 eV. A shell may have gaps between its marks, so its centre is a mean and needn't be a level. Weight in a distant band can pull a mark far out, and the centre too.", "The U lowers the filled states of the shell that it acts on and raises the empty ones, so these figures depend on its size.", "The shares of the highest filled and the lowest empty state are means over any states that are degenerate with them. Those within 0.3 eV can differ, since a flatter band nearby can outweigh that state.", "The empty d shell of Ca is projected on for the shares, and not for the counts.", "The d shell of Ca is wide enough to take in part of the neighbours' states, so its weight in the filled states can be too high.", "The remaining notes are on the crystal's structure and ground state.", "In our tests on oxides of divalent Mn or Ni, the gap in r²SCAN with a U was mostly too narrow, by up to 1.8 eV.", "r²SCAN+U can choose the wrong magnetic order, or give one to a crystal that really has none."], "caution": "Some of these results are doubtful; see the notes after them.", "values": {"filled_shells": {"Mn 3d": {"electrons_per_atom": 5.2, "centre_eV": -2.17, "lower_mark_eV": -5.0, "upper_mark_eV": -0.3}, "B 2p": {"electrons_per_atom": 1.1, "centre_eV": -6.08, "lower_mark_eV": -8.4, "upper_mark_eV": -3.8}, "O 2p": {"electrons_per_atom": 5.1, "centre_eV": -4.28, "lower_mark_eV": -7.4, "upper_mark_eV": -1.9}}, "shares_within_0.3_eV_of_the_valence_band_top_percent": {"Mn 3d": 57, "O 2p": 36, "B 2p": 2, "Ca 3d": 1, "the rest": 4}, "shares_within_0.3_eV_of_the_conduction_band_bottom_percent": {"Mn 3d": 6, "O 2p": 3, "Ca 3d": 2, "B 2p": 2, "the rest": 86}, "shares_of_the_highest_filled_state_percent": {"Mn 3d": 55, "O 2p": 38, "B 2p": 1, "Ca 3d": 1, "the rest": 4}, "shares_of_the_lowest_empty_state_percent": {"Mn 3d": 4, "Ca 3d": 2, "O 2p": 1, "B 2p": 1, "the rest": 92}}, "structure": {"cell": {"a": 12.429, "b": 11.401, "c": 5.655, "beta": 102.37}, "sites": [["Ca", "4e", 0.0881, 0.1274, 0.1491], ["Ca", "4e", 0.4066, 0.6178, 0.3753], ["Mn", "4e", 0.2372, 0.6284, 0.7493], ["Mn", "4e", 0.2648, 0.129, 0.7538], ["B", "4e", 0.0104, 0.6193, 0.8506], ["B", "4e", 0.1715, 0.6234, 0.1995], ["B", "4e", 0.3296, 0.1145, 0.2907], ["B", "4e", 0.4918, 0.1254, 0.6285], ["O", "4e", 0.0565, 0.6264, 0.1024], ["O", "4e", 0.0658, 0.5752, 0.6889], ["O", "4e", 0.092, 0.1658, 0.724], ["O", "4e", 0.2138, 0.6952, 0.3879], ["O", "4e", 0.2391, 0.5522, 0.1032], ["O", "4e", 0.2677, 0.19, 0.3935], ["O", "4e", 0.2802, 0.0434, 0.1049], ["O", "4e", 0.408, 0.6774, 0.8095], ["O", "4e", 0.438, 0.0874, 0.7997], ["O", "4e", 0.4445, 0.1117, 0.3778]], "relaxed_in": "r²SCAN+U (U = 1.7 eV on Mn)", "starting_structure": "a calculated one from the Materials Project"}, "ground_state": {"method": "r²SCAN+U", "program": "our DFT code", "energy_above_hull_meV_per_atom": 0, "magnetic_order": "antiferromagnetic"}, "notes_on_the_results": {"notes": ["The rest of the states lies in shells that aren't named, such as most elements' outer s, or in no orbital, as between the atoms. At the conduction-band bottom it is so large that the named shells are a poor description. Most metals' empty p shells aren't projected on, so their neighbours' counts and shares take in part of that weight."]}, "run_times": {"this_property": ["Our DFT code, r²SCAN+U single point with density of states, 2 runs (72 atoms, 45 k-points, 250-point k-mesh for the density of states, spin-polarised): 15 to 16 min each on 16 vCPUs (AMD EPYC).", "Of these, the runs added for the analysis of the shells (methods run: r²SCAN+U) used 4.1 vCPU-hours.", "Of these, the runs added for the analysis of the band edges (methods run: r²SCAN+U) used 4.2 vCPU-hours.", "A calculation may also rest on runs that weren't added for it."]}}